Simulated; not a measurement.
{"formula": "CaMg2Zn10", "space_group": "Fmmm", "property": "optical response and colour of a metal", "method": {"name": "r²SCAN", "program": "dft", "known_error": "In our tests on 21 metals, its reflectance near 633 nm missed the measured one by 4 percentage points in the median, but by 19 to 28 in copper, TiN and AuAl₂, and in an earlier test by 38 in VN."}, "notes": ["The spectrum is that of independent particles, without local fields or spin–orbit coupling. The free electrons' damping isn't calculated, but taken as 0.1 eV. The transitions between bands are smeared by 0.1 eV, and their lifetimes, which would smooth peaks and dips, are left out.", "A reflectance is a flat surface's at normal incidence, and the colour is that of its mirror reflection in daylight. They and ε are means over polarisations. The film is free-standing and has that mean ε, and the sunlight is AM1.5G. The sphere is far smaller than the wavelength, and a value for a range is a mean over photon energy.", "The lowest plasmon is taken as the first energy at which ε₁ rises through zero with an ε₂ under 2, or under 5 if that zero is sharp. The strongest peak of energy loss can lie far higher. Over 8 eV ε₁ often grazes zero, so the plasmon can be many eV wide, and another zero could have counted. Its energy hasn't been tested against measurement."], "values": {"unscreened_plasma_energy_of_free_electrons_eV": 5.86, "least_unscreened_plasma_energy_over_polarisations_eV": 5.3, "polarisation_of_plasmon_and_onset": "along a", "lowest_plasmon_eV": 11.72, "interband_onset_eV": null, "reflectance_percent": {"450 nm": 75, "550 nm": 77, "633 nm": 78, "650 nm": 78}, "permittivity_at_633_nm": {"ε1": -26, "ε2": 26}, "interband_ε2": {"0.5 eV": 108, "0.75 eV": 80, "1 eV": 62, "1.25 eV": 51, "1.5 eV": 42, "2 eV": 25, "3 eV": 10, "5 eV": 2.9}, "plasmonic_quality_−ε1/ε2_at_633_nm": 1.0, "colour_CIELAB": {"L*": 90, "a*": 0, "b*": 1, "C*": 1}, "sunlight_absorbed_by_an_opaque_piece_percent": 22, "daylight_through_a_10_nm_film_percent": 15, "width_of_hyperbolic_range_eV": 0.0, "absorption_of_a_small_sphere_in_water_um2_per_um3": {"400 to 700 nm": 8.8, "700 to 1350 nm": 2.4}, "mean_interband_ε2_from_800_to_2500_nm": 65}, "structure": {"cell": {"a": 5.462, "b": 12.302, "c": 12.887}, "sites": [["Ca", "4a", 0, 0, 0], ["Mg", "8d", 0.25, 0, 0.25], ["Zn", "8e", 0.25, 0.25, 0], ["Zn", "16m", 0, 0.1101, 0.396], ["Zn", "16m", 0, 0.1845, 0.1719]], "relaxed_in": "r²SCAN", "starting_structure": "a calculated one from the Alexandria database"}, "ground_state": {"method": "r²SCAN", "program": "dft", "energy_above_hull_meV_per_atom": 117, "magnetic_order": "none"}, "notes_on_the_results": {"notes": ["The free electrons' plasma energy is 5.86 eV (6.6 along a, 5.6 along b and 5.3 along c). The plasmon is given for light polarised along a, where the crystal conducts best. With the transitions between bands, the lowest plasmon lies at 11.72 eV, where that polarisation's ε₁ rises through zero and ε₂, with the free electrons' part, is 0.56.", "For light polarised along a, the ε₂ of the transitions between bands is already over 1 at 0.3 eV, the lowest energy that is looked at, so no onset is given. A clear window, in which it stays under 1 just above the plasmon, is looked for only where the plasmon lies under 5 eV.", "At 633 nm, depending on the polarisation, it reflects 82% along a, 74% along b and 79% along c, a contrast of 8 points.", "The absorption of a small sphere of it in water has no strong, clear peak between 0.5 and 5 eV, but rises to 111 μm² per μm³ by 5 eV. The sphere's plasmon needs ε₁ near −3.5 and a small ε₂."]}, "run_times": {"this_property": ["r²SCAN single point with independent-particle optics (13 atoms, 375 k-points, 148 bands, k·p interpolation between the k-points): 2.9 min on 4 vCPUs (Intel Xeon)."]}}